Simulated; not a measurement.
{"formula": "Sr5SeS4", "space_group": "C2/m", "property": "infrared spectrum", "method": {"name": "r²SCAN+rVV10, from the harmonic vibrations at Γ and the Born charges, with the response to a field in r²SCAN", "program": "dft", "known_error": "In our tests of r²SCAN on 200 measured infrared and Raman lines of 41 crystals, half of the frequencies were within 1.6% and nine in ten within 7%, soft ones worst, but no intensity was compared with a measurement."}, "notes": ["By symmetry, the optical modes are 8Ag + 4Bg, seen in Raman spectra alone; and 5Au + 10Bu, seen in infrared spectra alone.", "Only a few kinds of bond are examined in naming a mode's motion, so it may also stretch others.", "The lines are at their harmonic, transverse frequencies. Stability away from Γ wasn't calculated. Intensities are areas, averaged over directions and for a mole of the formula as it's written. A relative one has the largest as 100, and is null where symmetry forbids the line. Brackets give the direction of the field that is absorbed. Only the main shares of the kinetic energy are given.", "The remaining notes are on the crystal's structure and ground state.", "The gap in r²SCAN+rVV10 is typically 20 to 30% too narrow, by our tests."], "caution": "Some of these results are doubtful; see the notes after them.", "values": {"infrared_active_lines": 15, "strongest_line_cm-1": 188, "its_intensity_km_per_mol": 822, "total_intensity_km_per_mol": 3181, "highest_polar_longitudinal_frequency_cm-1": 282, "lines": [{"frequency_cm-1": 80, "symmetry": "Au (∥ b)", "relative_intensity": 0, "raman_active": false, "kinetic_energy": "Sr 70%, Se 22%"}, {"frequency_cm-1": 86, "symmetry": "Bg", "relative_intensity": null, "raman_active": true, "kinetic_energy": "Sr 86%"}, {"frequency_cm-1": 92, "symmetry": "Bu (⊥ b)", "relative_intensity": 0, "raman_active": false, "kinetic_energy": "Sr 77%, Se 16%"}, {"frequency_cm-1": 98, "symmetry": "Ag", "relative_intensity": null, "raman_active": true, "kinetic_energy": "Sr 90%"}, {"frequency_cm-1": 104, "symmetry": "Bu (⊥ b)", "relative_intensity": 1, "raman_active": false, "kinetic_energy": "Sr 80%, Se 17%"}, {"frequency_cm-1": 104, "symmetry": "Au (∥ b)", "relative_intensity": 0, "raman_active": false, "kinetic_energy": "Sr 97%"}, {"frequency_cm-1": 111, "symmetry": "Bg", "relative_intensity": null, "raman_active": true, "kinetic_energy": "Sr 98%"}, {"frequency_cm-1": 111, "symmetry": "Ag", "relative_intensity": null, "raman_active": true, "kinetic_energy": "Sr 95%"}, {"frequency_cm-1": 135, "symmetry": "Bu (⊥ b)", "relative_intensity": 4, "raman_active": false, "kinetic_energy": "Sr 71%, Se 26%"}, {"frequency_cm-1": 142, "symmetry": "Au (∥ b)", "relative_intensity": 10, "raman_active": false, "kinetic_energy": "Se 64%, Sr 32%", "motion": "stretches Sr–Se"}, {"frequency_cm-1": 147, "symmetry": "Ag", "relative_intensity": null, "raman_active": true, "kinetic_energy": "Sr 91%"}, {"frequency_cm-1": 148, "symmetry": "Bu (⊥ b)", "relative_intensity": 13, "raman_active": false, "kinetic_energy": "Se 53%, Sr 45%", "motion": "stretches Sr–Se"}, {"frequency_cm-1": 158, "symmetry": "Bu (⊥ b)", "relative_intensity": 18, "raman_active": false, "kinetic_energy": "Sr 57%, Se 36%", "motion": "stretches Sr–Se"}, {"frequency_cm-1": 160, "symmetry": "Ag", "relative_intensity": null, "raman_active": true, "kinetic_energy": "Sr 98%"}, {"frequency_cm-1": 167, "symmetry": "Bu (⊥ b)", "relative_intensity": 13, "raman_active": false, "kinetic_energy": "Sr 78%, Se 18%", "motion": "stretches Sr–Se"}, {"frequency_cm-1": 187, "symmetry": "Au (∥ b)", "relative_intensity": 95, "raman_active": false, "kinetic_energy": "S 78%, Sr 22%", "motion": "stretches Sr–S"}, {"frequency_cm-1": 188, "symmetry": "Bg", "relative_intensity": null, "raman_active": true, "kinetic_energy": "S 97%", "motion": "stretches Sr–S"}, {"frequency_cm-1": 188, "symmetry": "Bu (⊥ b)", "relative_intensity": 100, "raman_active": false, "kinetic_energy": "S 79%, Sr 20%", "motion": "stretches Sr–S"}, {"frequency_cm-1": 190, "symmetry": "Bu (⊥ b)", "relative_intensity": 90, "raman_active": false, "kinetic_energy": "S 78%, Sr 21%", "motion": "stretches Sr–S"}, {"frequency_cm-1": 194, "symmetry": "Ag", "relative_intensity": null, "raman_active": true, "kinetic_energy": "S 93%", "motion": "stretches Sr–S"}, {"frequency_cm-1": 194, "symmetry": "Au (∥ b)", "relative_intensity": 23, "raman_active": false, "kinetic_energy": "S 89%", "motion": "stretches Sr–S"}, {"frequency_cm-1": 196, "symmetry": "Bg", "relative_intensity": null, "raman_active": true, "kinetic_energy": "S 87%", "motion": "stretches Sr–S"}, {"frequency_cm-1": 202, "symmetry": "Ag", "relative_intensity": null, "raman_active": true, "kinetic_energy": "S 92%", "motion": "stretches Sr–S"}, {"frequency_cm-1": 221, "symmetry": "Bu (⊥ b)", "relative_intensity": 11, "raman_active": false, "kinetic_energy": "S 92%", "motion": "stretches Sr–S"}, {"frequency_cm-1": 232, "symmetry": "Bu (⊥ b)", "relative_intensity": 7, "raman_active": false, "kinetic_energy": "S 86%", "motion": "stretches Sr–S"}, {"frequency_cm-1": 237, "symmetry": "Ag", "relative_intensity": null, "raman_active": true, "kinetic_energy": "S 98%", "motion": "stretches Sr–S"}, {"frequency_cm-1": 245, "symmetry": "Ag", "relative_intensity": null, "raman_active": true, "kinetic_energy": "S 91%", "motion": "stretches Sr–S"}]}, "structure": {"cell": {"a": 14.216, "b": 4.285, "c": 10.502, "beta": 119.5}, "sites": [["Sr", "2a", 0, 0, 0], ["Sr", "4i", 0.2019, 0, 0.8045], ["Sr", "4i", 0.3969, 0, 0.6034], ["Se", "2c", 0, 0, 0.5], ["S", "4i", 0.2007, 0, 0.2981], ["S", "4i", 0.4008, 0, 0.0996]], "relaxed_in": "r²SCAN+rVV10", "starting_structure": "a calculated one from the Alexandria database"}, "ground_state": {"method": "r²SCAN+rVV10", "program": "dft", "energy_above_hull_meV_per_atom": 5, "magnetic_order": "none"}, "notes_on_the_results": {"notes": ["The second strongest line, at 187 cm⁻¹, is 95% as strong as the strongest, so a small error could make them change places.", "The Born charges, as means over directions and each element's atoms, are 2.35 for Sr, −2.25 for Se and −2.38 for S."]}, "run_times": {"this_property": ["r²SCAN+rVV10 finite-difference Γ-point phonons with their ground state (10 atoms, 36 k-points): 52 s on 16 vCPUs (AMD EPYC).", "r²SCAN DFPT permittivity and Born charges with their ground state (10 atoms, 36 k-points, further k-points of its own for the field's response): 18 s on 16 vCPUs (AMD EPYC).", "Together these used 19 vCPU-minutes."]}}